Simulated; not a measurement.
{"formula": "Ti2VIr", "space_group": "Ama2", "property": "surface energy and work function", "of": {"face": "(1 1 1)", "terminations": ["TiV, with 2 Ti at 0.88 Å beneath it as cut", "TiV, with 2 Ir at 0.87 Å beneath it as cut"]}, "method": {"name": "r²SCAN on a slab", "program": "dft", "known_error": "In our r²SCAN tests on four faces of Fe and Ni, work functions were 0.25 to 1.0 eV too low, and Fe's mean surface energy matched measurement; other magnets' are untested."}, "notes": ["The surface stress is rough: in our test on one face of a metal, it went from 0.8 to 1.9 N/m with the mesh and the thickness.", "The moments are sizes, for each element's outermost atoms, however deep those lie. Each is within a sphere whose radius is about 0.4 of its atom's shortest bond, so a change in that bond at the face changes the value by that alone.", "The slab's two sides differ, so its energy and stress are their means, and any pair of numbers is in the order of the terminations.", "The slab is bare and stoichiometric. A learned potential (PET-OMat) chose its cut and starting positions, from which r²SCAN relaxed it, with its middle held. A reconstruction may have been missed, and no other thickness was tried.", "The values leave out spin–orbit coupling.", "The remaining notes are on the crystal's structure and ground state.", "r²SCAN can give a metal moments that are too large, or that the real one lacks, and can choose the wrong order."], "caution": "Some of these results are doubtful; see the notes after them.", "values": {"mean_surface_energy_J_per_m2": 2.46, "work_function_eV": [3.82, 3.9], "mean_tensile_surface_stress_averaged_over_directions_N_per_m": 0.4, "outer_atoms_move_out_from_slab_middle_A": [{"Ti": -0.18, "V": -0.37}, {"V": -0.15, "Ti": -0.04}], "moment_within_spheres_of_topmost_atoms_μB": [{"V": 1.66}, {"V": 1.94}], "their_moment_within_spheres_in_the_crystal_μB": [{"V": 0.71}, {"V": 0.71}]}, "structure": {"cell": {"a": 4.972, "b": 6.928, "c": 6.914}, "sites": [["Ti", "4a", 0, 0, 0], ["Ti", "4b", 0.25, 0.1242, 0.3754], ["V", "4b", 0.25, 0.3746, 0.124], ["Ir", "4b", 0.25, 0.2473, 0.7499]], "relaxed_in": "r²SCAN", "starting_structure": "a calculated one from the Open Quantum Materials Database", "slab": {"atoms": 48, "thickness_A": 10.5, "surface_cell": {"a": 8.53, "b": 8.52, "gamma": 70.1}}}, "ground_state": {"method": "r²SCAN", "program": "dft", "energy_above_hull_meV_per_atom": 77, "magnetic_order": "antiferromagnetic"}, "notes_on_the_results": {"notes": ["The slab was started in the crystal's magnetic order, and no other was tried, but the spins of some V atoms near a face turned over.", "The cut breaks 20.5 Ti–V (2.46 to 3.02 Å), 17.6 Ti–Ti (2.49 to 3.02 Å), 14.6 Ti–Ir (2.73 to 2.78 Å), 8.8 V–Ir (2.73 to 2.77 Å) and 2.9 V–V (3.03 Å) bonds per nm², for the two new faces together.", "Another cut of this face gives 2.45 J/m², as the mean of its two sides.", "The remaining notes are on the crystal's structure and ground state.", "The crystal lies 77 meV per atom above another structure of this formula, one from the Materials Project in space group Fm-3m."]}, "run_times": {"this_property": ["The learned potential PET-OMat, first guess at the structure, which DFT may not use (16 atoms): 9 s on 4 vCPUs (AMD EPYC).", "The learned potential PET-OMat, screening and relaxations of candidate slabs, 3 runs (at most 96 atoms): from 71 s (1 face) to 2.2 min (15 faces) on 16 vCPUs, summing to 4.6 min.", "r²SCAN relaxation in a fixed cell, 5 runs (48 atoms, spin-polarised, cell with vacuum): from 2.8 min (32 k-points, 7 steps) to 11 min (32 k-points, 6 steps) on 16 vCPUs, summing to 40 min.", "r²SCAN relaxation in a fixed cell (96 atoms, 18 k-points, spin-polarised, cell with vacuum, 6 steps): 22 min on 32 vCPUs (Intel Xeon).", "r²SCAN single point, 10 runs (spin-polarised): from 54 s (16 atoms, 924 k-points) to 15 min (96 atoms, 32 k-points, cell with vacuum) on 16 vCPUs, summing to 57 min.", "Together these used 39 vCPU-hours.", "These runs were for 6 cuts of its faces together."]}}